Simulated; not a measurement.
{"formula": "Nb3B3C", "space_group": "Cmcm", "property": "Seebeck coefficient against doping and temperature", "of": {"carriers": "electrons"}, "method": {"name": "Boltzmann equation at a constant relaxation time, on HSE06's bands with spin–orbit coupling, as our own script fitted them to its levels and r²SCAN's", "program": "The DFT code and BoltzTraP2 26.3.1", "known_error": "In our tests on five undoped semimetals at 300 K, it had the wrong sign in two, and missed the measured coefficients by 8 to 79 μV/K, while it gave another, Fe₂VAl, a false gap of about 1 eV. In later tests with the DFT code on ScAs and WSi₂, whose bands overlap by over 1 eV, it had the right signs, and missed their small coefficients by up to 7 μV/K. Our only test on a doped crystal whose bands overlap by over 0.1 eV in r²SCAN was Cu₃SbSe₄, which is really a semiconductor, and there it missed measured coefficients by up to 370 μV/K."}, "notes": ["Each mass is that of one parabolic band with as many electrons and the same conductivity or Seebeck coefficient. Those are of the electrons alone, and count the undoped crystal's own among them.", "The values without an axis are for grains of all orientations side by side.", "While one sign of carrier conducts, the coefficient depends on how the relaxation time changes with energy, and not on its length. The second set of values has scattering in proportion to the density of states, which in doped crystals missed measurements by more, nearly always falling short, and sometimes had the wrong sign. Among undoped semimetals it had the measured sign in CoSi, NbP, NbAs, TaAs and ScAs, but on r²SCAN's bands not in Fe₂VAl.", "Doping only moves the Fermi level in the static crystal's bands, which is crude at 10²¹ per cm³. Phonon drag and polarons are left out, and whether the crystal can be so doped or so heated isn't calculated."], "caution": "Some of these results are doubtful; see the notes after them.", "structure": {"cell": {"a": 3.265, "b": 28.697, "c": 3.131}, "sites": [["Nb", "4c", 0, 0.0468, 0.25], ["Nb", "4c", 0, 0.7126, 0.25], ["Nb", "4c", 0, 0.862, 0.25], ["B", "4c", 0, 0.421, 0.25], ["B", "4c", 0, 0.4845, 0.25], ["B", "4c", 0, 0.6124, 0.25], ["C", "4c", 0, 0.7877, 0.25]], "relaxed_in": "r²SCAN", "starting_structure": "a measured one from the Crystallography Open Database"}, "values": {"seebeck_coefficient_microvolt_per_K": null}, "ground_state": {"method": "r²SCAN", "program": "dft", "energy_above_hull_meV_per_atom": 2, "magnetic_order": "none"}, "notes_on_the_results": {"notes": ["The interpolation misses further points by about 15 meV, which is more than our check allows. So the figures are only a guide, and aren't counted as this crystal's values.", "The bands are r²SCAN's, corrected by a fit to HSE06's own levels at 56 k-points. Near the edges the fit misses a point that is left out of it by about 20 meV, on average.", "The bands have an overlap of 1.92 eV, against an overlap of 1.72 eV in r²SCAN with spin–orbit coupling. A narrow gap or an overlap can change much with the method, and these results with it. HSE06 was made self-consistent on a thin k-mesh, which can widen a narrow gap by about 0.05 eV.", "Within 0.3 eV of their bottom, the conduction bands have minima at a point near k = (0.06, 0, 0.17) (4 valleys), at a point near k = (0.01, 0.95, 0.13) (2 valleys, 0.01 eV higher), at a point near k = (0.02, 0.15, 0.13) (4 valleys, 0.02 eV higher), at a point near k = (0.01, 0.03, 0.2) (2 valleys, 0.02 eV higher) and further off at other points. Here k is in the reciprocal axes of the conventional cell. Near the conduction band's bottom the fit misses one of HSE06's own levels by 30 meV, so a valley there may be only the fit's, and the electrons' masses and coefficients may be well off. Valleys with a barrier of under 15 meV between them count as one.", "BoltzTraP2 interpolated the bands from 824 k-points that symmetry leaves distinct, and misses further points in and around the overlap by about 15 meV.", "If the real crystal has a gap, even HSE06 may leave it too narrow or closed, since the structure was relaxed without one, which can move the bonds that set it.", "The undoped crystal's own electrons and holes change the coefficient by 10 μV/K or more up to 10²¹ per cm³ at 300 K, up to 10²¹ at 600 K and up to 10²¹ at 900 K, and the second set's often at heavier doping and lower temperature too. Those values hang on the overlap, and on giving electrons and holes the same relaxation time.", "The undoped values hang on the overlap, and the coefficient above all on the assumption that electrons and holes have the same relaxation time. At 300 K the two sets disagree even in its sign, so the bands alone don't settle it.", "The highest power factor is sought among the dopings of 10¹⁷ to 10²¹ per cm³ that give the coefficient the carriers' own sign, and leave the Fermi level within 0.5 eV of the overlap. At 300, 600 and 900 K it is still rising at one of those limits. At 300, 600 and 900 K its coefficient is under 100 μV/K in size, so the carriers' own conduction of heat would leave a poor thermoelectric."]}, "run_times": {"this_property": ["r²SCAN+SOC single point with band energies, 15 runs (14 atoms, 324 k-points): from 17 s (bands at 19 k-points) to 35 s (bands at 86 k-points) on 16 vCPUs (AMD EPYC), summing to 6.9 min.", "Gaussian-process model of a hybrid's correction to the bands, 4 runs: 2 s each on 4 vCPUs (AMD EPYC), summing to 8 s.", "HSE06+SOC single point with band energies, 3 runs (14 atoms, 30 k-points, light settings): from 4.7 min (bands at 13 k-points) to 8.5 min (bands at 18 k-points) on 16 vCPUs (AMD EPYC), summing to 19 min.", "BoltzTraP2, band interpolation and Boltzmann transport (14 atoms, 17 bands, 824 irreducible k-points): 31 s on 4 vCPUs (AMD EPYC).", "BoltzTraP2, band interpolation and search for valleys (14 atoms, 17 bands, 824 irreducible k-points): 26 s on 4 vCPUs (AMD EPYC).", "Together these used 7.0 vCPU-hours."]}}